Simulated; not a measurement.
{"material": "amorphous P₀.₇Al₀.₃O₂.₂ on GaN", "family": "amorphous insulators on GaN and silicon carbide", "design": {"channel": "GaN", "host": "P", "guest": "Al", "share": 0.3, "nitrogen": 0}, "what": "one periodic stack of amorphous P₀.₇Al₀.₃O₂.₂ and GaN(0001), with two interfaces", "formula": "Al11Ga120H18N120O88P25", "method": "Quenched from the melt with the learned potential PET-MAD, and partly relaxed in r²SCAN with the channel's inner planes held. The barriers use this stack's line-up, HSE06 edges for the channel, and dielectric-dependent PBE0 edges for the vibrating glass. The channel is two mirrored halves, whose backs are capped with hydrogen and face each other across a gap.", "check_against_measurements": {"summary": "Barriers for holes were compared with 18 photoemission values from three groups, mostly of simple oxides on GaN. A change of insulator within one group's values was 0.63 eV off, against 1.03 eV for predicting no change, but among the metal oxides alone it was hardly better than predicting no change. Barriers for electrons failed the same check (1.6 eV off, no better than no change), and oxynitrides, the interface's own dipole and the other properties are unchecked.", "properties": {"barrier for holes": {"bar": "missed, with an error in a change of 0.63 eV, where 0.5 was allowed and predicting no change gives 1.03", "least_change_taken_as_resolved": "0.65 eV"}}, "failed": {"barrier for electrons": "an error in a change of 1.63 eV, against a bar of 0.50 and 1.60 for predicting no change"}}, "known_limit": "Against 12 measured cases on GaN and SiC, ten of this method's conduction edges were within about 0.8 eV, as often high as low. MgO's was about 3 eV too low, and that of an oxide of Al and Ti 1.5 eV too high. So a change in the barrier for electrons between insulators was no better than predicting none.", "caveats": ["By our own rule, a cell is partly crystallised if its cations' strongest Bragg peak is over half a perfect crystal's. Glassy ones have 0.15 to 0.4 of it, and some lie between.", "The hybrid's gaps of these glasses can miss those of real films by about 2 eV either way. Silica's is 9.9 eV against a measured 8.9 (Afanas'ev and Stesmans, 2000), and MgO's barriers on GaN are 2.3 eV for holes and 0.1 for electrons, against a measured 1.2 and 2.8 (Supardan and colleagues, 2019)."], "quench_ps": 13.8, "partly_crystallised": false, "strongest_bragg_peak_of_the_cations": 0.298, "barriers_ev": {"electrons": 4.569, "holes": 1.421}, "r2scan_gap_at_one_k_point_ev": 0.601, "largest_force_left_ev_angstrom": 0.027, "structure_from_learned_potential": {"lattice_angstrom": [[9.567, 5.524, 0.0], [-9.567, 5.524, 0.0], [0.0, 0.0, 49.518]], "sites_fractional": [["Ga", 0.9969, 0.5017, 0.5665], ["Ga", 0.1664, 0.8373, 0.5651], ["Ga", 0.0009, 0.0011, 0.5679], ["Ga", 0.1661, 0.3323, 0.5668], ["Ga", 0.3367, 0.6712, 0.56], ["Ga", 0.3332, 0.1653, 0.5645], ["Ga", 0.4967, 0.5003, 0.5692], ["Ga", 0.6686, 0.8367, 0.5713], ["Ga", 0.4985, 0.9989, 0.565], ["Ga", 0.6727, 0.3433, 0.5677], ["Ga", 0.8331, 0.671, 0.5653], ["Ga", 0.8277, 0.1712, 0.5689], ["N", 0.1671, 0.6684, 0.5542], ["N", 0.3341, 0.9997, 0.5517], ["N", 0.1657, 0.1685, 0.5532], ["N", 0.3319, 0.5003, 0.554], ["N", 0.5057, 0.8318, 0.5524], ["N", 0.5009, 0.337, 0.5552], ["N", 0.6614, 0.6653, 0.5551], ["N", 0.8345, 0.0057, 0.5559], ["N", 0.6652, 0.1734, 0.5537], ["N", 0.8351, 0.5043, 0.552], ["N", 0.9989, 0.8367, 0.5527], ["N", 0.0003, 0.3352, 0.5551], ["Ga", 0.165, 0.6667, 0.5136], ["Ga", 0.3339, 0.0001, 0.5133], ["Ga", 0.1656, 0.166, 0.5141], ["Ga", 0.3336, 0.4983, 0.5138], ["Ga", 0.5033, 0.8347, 0.5134], ["Ga", 0.5012, 0.3344, 0.5149], ["Ga", 0.6654, 0.6668, 0.5153], ["Ga", 0.8334, 0.0007, 0.5157], ["Ga", 0.6673, 0.1685, 0.5146], ["Ga", 0.8329, 0.5002, 0.5137], ["Ga", 0.9993, 0.8341, 0.5139], ["Ga", 0.9993, 0.3327, 0.515], ["N", 0.0, 0.5, 0.5012], ["N", 0.1667, 0.8333, 0.5012], ["N", 0.0, 0.0, 0.5012], ["N", 0.1667, 0.3333, 0.5012], ["N", 0.3333, 0.6667, 0.5012], ["N", 0.3333, 0.1667, 0.5012], ["N", 0.5, 0.5, 0.5012], ["N", 0.6667, 0.8333, 0.5012], ["N", 0.5, 0.0, 0.5012], ["N", 0.6667, 0.3333, 0.5012], ["N", 0.8333, 0.6667, 0.5012], ["N", 0.8333, 0.1667, 0.5012], ["Ga", 0.0, 0.5, 0.4617], ["Ga", 0.1667, 0.8333, 0.4617], ["Ga", 0.0, 0.0, 0.4617], ["Ga", 0.1667, 0.3333, 0.4617], ["Ga", 0.3333, 0.6667, 0.4617], ["Ga", 0.3333, 0.1667, 0.4617], ["Ga", 0.5, 0.5, 0.4617], ["Ga", 0.6667, 0.8333, 0.4617], ["Ga", 0.5, 0.0, 0.4617], ["Ga", 0.6667, 0.3333, 0.4617], ["Ga", 0.8333, 0.6667, 0.4617], ["Ga", 0.8333, 0.1667, 0.4617], ["N", 0.1667, 0.6667, 0.4488], ["N", 0.3333, 1.0, 0.4488], ["N", 0.1667, 0.1667, 0.4488], ["N", 0.3333, 0.5, 0.4488], ["N", 0.5, 0.8333, 0.4488], ["N", 0.5, 0.3333, 0.4488], ["N", 0.6667, 0.6667, 0.4488], ["N", 0.8333, 1.0, 0.4488], ["N", 0.6667, 0.1667, 0.4488], ["N", 0.8333, 0.5, 0.4488], ["N", 0.0, 0.8333, 0.4488], ["N", 1.0, 0.3333, 0.4488], ["Ga", 0.1667, 0.6667, 0.4093], ["Ga", 0.3333, 1.0, 0.4093], ["Ga", 0.1667, 0.1667, 0.4093], ["Ga", 0.3333, 0.5, 0.4093], ["Ga", 0.5, 0.8333, 0.4093], ["Ga", 0.5, 0.3333, 0.4093], ["Ga", 0.6667, 0.6667, 0.4093], ["Ga", 0.8333, 1.0, 0.4093], ["Ga", 0.6667, 0.1667, 0.4093], ["Ga", 0.8333, 0.5, 0.4093], ["Ga", 0.0, 0.8333, 0.4093], ["Ga", 1.0, 0.3333, 0.4093], ["N", 0.0, 0.5, 0.3963], ["N", 0.1667, 0.8333, 0.3963], ["N", 0.0, 0.0, 0.3963], ["N", 0.1667, 0.3333, 0.3963], ["N", 0.3333, 0.6667, 0.3963], ["N", 0.3333, 0.1667, 0.3963], ["N", 0.5, 0.5, 0.3963], ["N", 0.6667, 0.8333, 0.3963], ["N", 0.5, 0.0, 0.3963], ["N", 0.6667, 0.3333, 0.3963], ["N", 0.8333, 0.6667, 0.3963], ["N", 0.8333, 0.1667, 0.3963], ["Ga", 0.0, 0.5, 0.3568], ["Ga", 0.1667, 0.8333, 0.3568], ["Ga", 0.0, 0.0, 0.3568], ["Ga", 0.1667, 0.3333, 0.3568], ["Ga", 0.3333, 0.6667, 0.3568], ["Ga", 0.3333, 0.1667, 0.3568], ["Ga", 0.5, 0.5, 0.3568], ["Ga", 0.6667, 0.8333, 0.3568], ["Ga", 0.5, 0.0, 0.3568], ["Ga", 0.6667, 0.3333, 0.3568], ["Ga", 0.8333, 0.6667, 0.3568], ["Ga", 0.8333, 0.1667, 0.3568], ["N", 0.1667, 0.6667, 0.3439], ["N", 0.3333, 1.0, 0.3439], ["N", 0.1667, 0.1667, 0.3439], ["N", 0.3333, 0.5, 0.3439], ["N", 0.5, 0.8333, 0.3439], ["N", 0.5, 0.3333, 0.3439], ["N", 0.6667, 0.6667, 0.3439], ["N", 0.8333, 1.0, 0.3439], ["N", 0.6667, 0.1667, 0.3439], ["N", 0.8333, 0.5, 0.3439], ["N", 0.0, 0.8333, 0.3439], ["N", 1.0, 0.3333, 0.3439], ["H", 0.3333, 1.0, 0.3233], ["H", 0.1667, 0.1667, 0.3233], ["H", 0.3333, 0.5, 0.3233], ["H", 0.5, 0.8333, 0.3233], ["H", 0.6667, 0.6667, 0.3233], ["H", 0.6667, 0.1667, 0.3233], ["H", 0.8333, 0.5, 0.3233], ["H", 0.0, 0.8333, 0.3233], ["H", 1.0, 0.3333, 0.3233], ["Ga", 0.0057, 0.5003, 0.9992], ["Ga", 0.1687, 0.8299, 0.9989], ["Ga", 0.9989, 0.9939, 0.0034], ["Ga", 0.1695, 0.3384, 0.9979], ["Ga", 0.3403, 0.6631, 0.0013], ["Ga", 0.3278, 0.1619, 0.9984], ["Ga", 0.5, 0.495, 0.0013], ["Ga", 0.6687, 0.8264, 0.0017], ["Ga", 0.5157, 0.9993, 0.9987], ["Ga", 0.6699, 0.3351, 0.0015], ["Ga", 0.8347, 0.6627, 0.0013], ["Ga", 0.8458, 0.1679, 0.0022], ["N", 0.1729, 0.6673, 0.0121], ["N", 0.3415, 0.9975, 0.0095], ["N", 0.1639, 0.1632, 0.0132], ["N", 0.3374, 0.4975, 0.014], ["N", 0.5045, 0.8332, 0.013], ["N", 0.4961, 0.3243, 0.013], ["N", 0.6685, 0.663, 0.0142], ["N", 0.8314, 0.9952, 0.0143], ["N", 0.6744, 0.168, 0.0117], ["N", 0.8382, 0.4987, 0.014], ["N", 0.0035, 0.8285, 0.0131], ["N", 0.0043, 0.3375, 0.014], ["Ga", 0.167, 0.6664, 0.052], ["Ga", 0.3345, 1.0, 0.0512], ["Ga", 0.1671, 0.1676, 0.0522], ["Ga", 0.3334, 0.4989, 0.0527], ["Ga", 0.5003, 0.8334, 0.0526], ["Ga", 0.4987, 0.3318, 0.0524], ["Ga", 0.6667, 0.666, 0.053], ["Ga", 0.8328, 0.9994, 0.0534], ["Ga", 0.6676, 0.167, 0.0523], ["Ga", 0.8346, 0.4999, 0.0527], ["Ga", 0.0005, 0.8321, 0.0527], ["Ga", 0.0017, 0.335, 0.0527], ["N", 0.0, 0.5, 0.0654], ["N", 0.1667, 0.8333, 0.0654], ["N", 0.0, 0.0, 0.0654], ["N", 0.1667, 0.3333, 0.0654], ["N", 0.3333, 0.6667, 0.0654], ["N", 0.3333, 0.1667, 0.0654], ["N", 0.5, 0.5, 0.0654], ["N", 0.6667, 0.8333, 0.0654], ["N", 0.5, 0.0, 0.0654], ["N", 0.6667, 0.3333, 0.0654], ["N", 0.8333, 0.6667, 0.0654], ["N", 0.8333, 0.1667, 0.0654], ["Ga", 0.0, 0.5, 0.1049], ["Ga", 0.1667, 0.8333, 0.1049], ["Ga", 0.0, 0.0, 0.1049], ["Ga", 0.1667, 0.3333, 0.1049], ["Ga", 0.3333, 0.6667, 0.1049], ["Ga", 0.3333, 0.1667, 0.1049], ["Ga", 0.5, 0.5, 0.1049], ["Ga", 0.6667, 0.8333, 0.1049], ["Ga", 0.5, 0.0, 0.1049], ["Ga", 0.6667, 0.3333, 0.1049], ["Ga", 0.8333, 0.6667, 0.1049], ["Ga", 0.8333, 0.1667, 0.1049], ["N", 0.1667, 0.6667, 0.1178], ["N", 0.3333, 1.0, 0.1178], ["N", 0.1667, 0.1667, 0.1178], ["N", 0.3333, 0.5, 0.1178], ["N", 0.5, 0.8333, 0.1178], ["N", 0.5, 0.3333, 0.1178], ["N", 0.6667, 0.6667, 0.1178], ["N", 0.8333, 1.0, 0.1178], ["N", 0.6667, 0.1667, 0.1178], ["N", 0.8333, 0.5, 0.1178], ["N", 0.0, 0.8333, 0.1178], ["N", 1.0, 0.3333, 0.1178], ["Ga", 0.1667, 0.6667, 0.1573], ["Ga", 0.3333, 1.0, 0.1573], ["Ga", 0.1667, 0.1667, 0.1573], ["Ga", 0.3333, 0.5, 0.1573], ["Ga", 0.5, 0.8333, 0.1573], ["Ga", 0.5, 0.3333, 0.1573], ["Ga", 0.6667, 0.6667, 0.1573], ["Ga", 0.8333, 1.0, 0.1573], ["Ga", 0.6667, 0.1667, 0.1573], ["Ga", 0.8333, 0.5, 0.1573], ["Ga", 0.0, 0.8333, 0.1573], ["Ga", 1.0, 0.3333, 0.1573], ["N", 0.0, 0.5, 0.1703], ["N", 0.1667, 0.8333, 0.1703], ["N", 0.0, 0.0, 0.1703], ["N", 0.1667, 0.3333, 0.1703], ["N", 0.3333, 0.6667, 0.1703], ["N", 0.3333, 0.1667, 0.1703], ["N", 0.5, 0.5, 0.1703], ["N", 0.6667, 0.8333, 0.1703], ["N", 0.5, 0.0, 0.1703], ["N", 0.6667, 0.3333, 0.1703], ["N", 0.8333, 0.6667, 0.1703], ["N", 0.8333, 0.1667, 0.1703], ["Ga", 0.0, 0.5, 0.2098], ["Ga", 0.1667, 0.8333, 0.2098], ["Ga", 0.0, 0.0, 0.2098], ["Ga", 0.1667, 0.3333, 0.2098], ["Ga", 0.3333, 0.6667, 0.2098], ["Ga", 0.3333, 0.1667, 0.2098], ["Ga", 0.5, 0.5, 0.2098], ["Ga", 0.6667, 0.8333, 0.2098], ["Ga", 0.5, 0.0, 0.2098], ["Ga", 0.6667, 0.3333, 0.2098], ["Ga", 0.8333, 0.6667, 0.2098], ["Ga", 0.8333, 0.1667, 0.2098], ["N", 0.1667, 0.6667, 0.2227], ["N", 0.3333, 1.0, 0.2227], ["N", 0.1667, 0.1667, 0.2227], ["N", 0.3333, 0.5, 0.2227], ["N", 0.5, 0.8333, 0.2227], ["N", 0.5, 0.3333, 0.2227], ["N", 0.6667, 0.6667, 0.2227], ["N", 0.8333, 1.0, 0.2227], ["N", 0.6667, 0.1667, 0.2227], ["N", 0.8333, 0.5, 0.2227], ["N", 0.0, 0.8333, 0.2227], ["N", 1.0, 0.3333, 0.2227], ["H", 0.3333, 1.0, 0.2433], ["H", 0.1667, 0.1667, 0.2433], ["H", 0.3333, 0.5, 0.2433], ["H", 0.5, 0.8333, 0.2433], ["H", 0.6667, 0.6667, 0.2433], ["H", 0.6667, 0.1667, 0.2433], ["H", 0.8333, 0.5, 0.2433], ["H", 0.0, 0.8333, 0.2433], ["H", 1.0, 0.3333, 0.2433], ["P", 0.9597, 0.081, 0.9509], ["O", 0.3484, 0.6665, 0.6817], ["O", 0.2903, 0.9968, 0.8208], ["O", 0.2024, 0.6475, 0.9357], ["O", 0.5733, 0.1048, 0.7784], ["P", 0.8402, 0.8265, 0.8821], ["O", 0.8215, 0.0256, 0.9337], ["P", 0.3464, 0.1454, 0.8187], ["O", 0.976, 0.5165, 0.6031], ["O", 0.2052, 0.0025, 0.6426], ["P", 0.2382, 0.5246, 0.6682], ["P", 0.6278, 0.2038, 0.8049], ["O", 0.1077, 0.5337, 0.666], ["O", 0.2311, 0.4698, 0.7422], ["O", 0.5123, 0.9594, 0.5989], ["O", 0.6733, 0.3682, 0.9649], ["P", 0.6544, 0.6864, 0.7086], ["O", 0.1833, 0.3341, 0.6045], ["O", 0.8809, 0.7966, 0.8531], ["O", 0.3744, 0.1626, 0.6823], ["O", 0.75, 0.3446, 0.7958], ["O", 0.5444, 0.4301, 0.8843], ["O", 0.859, 0.6656, 0.6016], ["O", 0.659, 0.4881, 0.9245], ["O", 0.7232, 0.8337, 0.7203], ["O", 0.6435, 0.3978, 0.7109], ["O", 0.7409, 0.5393, 0.857], ["P", 0.8513, 0.5336, 0.6135], ["P", 0.2633, 0.5552, 0.9483], ["P", 0.6723, 0.5001, 0.9547], ["O", 0.6093, 0.663, 0.6802], ["O", 0.7064, 0.8423, 0.8786], ["O", 0.3396, 0.2235, 0.8454], ["Al", 0.7074, 0.974, 0.71], ["O", 0.7827, 0.6576, 0.7131], ["O", 0.6367, 0.014, 0.7383], ["Al", 0.3786, 0.4519, 0.7361], ["O", 0.1338, 0.7997, 0.961], ["O", 0.9007, 0.5251, 0.7002], ["P", 0.5516, 0.7736, 0.8919], ["O", 0.5811, 0.8724, 0.9196], ["Al", 0.9262, 0.478, 0.6675], ["O", 0.5515, 0.9023, 0.6913], ["P", 0.6638, 0.9281, 0.9459], ["O", 0.8687, 0.5571, 0.6438], ["Al", 0.402, 0.4472, 0.9017], ["O", 0.5221, 0.6351, 0.9034], ["O", 0.8081, 0.461, 0.8955], ["O", 0.2742, 0.321, 0.9685], ["P", 0.1813, 0.9994, 0.6125], ["O", 0.2652, 0.1894, 0.7968], ["P", 0.9725, 0.5583, 0.8925], ["O", 0.5416, 0.5007, 0.965], ["P", 0.2515, 0.3053, 0.8473], ["O", 0.8266, 0.5292, 0.7476], ["O", 0.9988, 0.1813, 0.6496], ["P", 0.2593, 0.2217, 0.9458], ["O", 0.7112, 0.4049, 0.604], ["O", 0.2307, 0.4064, 0.6845], ["O", 0.3495, 0.2866, 0.9216], ["O", 0.1763, 0.8656, 0.6015], ["Al", 0.8504, 0.4089, 0.7663], ["O", 0.9539, 0.1873, 0.9697], ["O", 0.5025, 0.2409, 0.8089], ["O", 0.54, 0.5935, 0.7293], ["P", 0.3114, 0.4025, 0.6233], ["P", 0.076, 0.6622, 0.9458], ["O", 0.7812, 0.6806, 0.8973], ["Al", 0.375, 0.053, 0.656], ["O", 0.0976, 0.1565, 0.9341], ["O", 0.7996, 0.2019, 0.6044], ["O", 0.7529, 0.2663, 0.7448], ["O", 0.0043, 0.2307, 0.742], ["O", 0.0926, 0.0996, 0.6847], ["P", 0.9535, 0.068, 0.6719], ["O", 0.4532, 0.7904, 0.8755], ["O", 0.2933, 0.5224, 0.6386], ["P", 0.0918, 0.3638, 0.7555], ["O", 0.9767, 0.5384, 0.9628], ["P", 0.6977, 0.5156, 0.8906], ["O", 0.9944, 0.6594, 0.8683], ["O", 0.7144, 0.0377, 0.6422], ["O", 0.3091, 0.1325, 0.6008], ["O", 0.2896, 0.4837, 0.9256], ["P", 0.7869, 0.521, 0.7178], ["Al", 0.4755, 0.2504, 0.7104], ["O", 0.8624, 0.0871, 0.6934], ["O", 0.047, 0.001, 0.6044], ["O", 0.4457, 0.4778, 0.6065], ["O", 0.4962, 0.1378, 0.733], ["O", 0.3139, 0.3104, 0.6455], ["Al", 0.6161, 0.0871, 0.6211], ["O", 0.8386, 0.3094, 0.6594], ["Al", 0.2629, 0.2505, 0.6813], ["O", 0.6419, 0.1343, 0.8285], ["O", 0.8018, 0.6358, 0.9642], ["O", 0.1554, 0.4631, 0.9696], ["O", 0.9208, 0.646, 0.8182], ["O", 0.0481, 0.4833, 0.8931], ["P", 0.6156, 0.1317, 0.7475], ["O", 0.3591, 0.8834, 0.6632], ["O", 0.6738, 0.8222, 0.9636], ["O", 0.1029, 0.2144, 0.843], ["P", 0.4508, 0.8199, 0.669], ["O", 0.963, 0.9638, 0.966], ["O", 0.9533, 0.9383, 0.897], ["P", 0.287, 0.3402, 0.7922], ["O", 0.0222, 0.4435, 0.767], ["O", 0.7123, 0.8278, 0.6054], ["Al", 0.8636, 0.2054, 0.6383], ["O", 0.3895, 0.6655, 0.9646], ["O", 0.8616, 0.9217, 0.6592], ["Al", 0.7057, 0.8747, 0.6382], ["O", 0.3987, 0.4154, 0.7715], ["O", 0.5256, 0.1467, 0.6387], ["O", 0.5186, 0.7901, 0.6455], ["O", 0.3557, 0.3127, 0.7156], ["O", 0.007, 0.6653, 0.9183], ["O", 0.3028, 0.3983, 0.8718], ["O", 0.3274, 0.4103, 0.8208], ["P", 0.8842, 0.6554, 0.8457], ["O", 0.6138, 0.0123, 0.9621], ["O", 0.1469, 0.3268, 0.7847], ["O", 0.2817, 0.1114, 0.9605]]}, "structure_after_r2scan": {"lattice_angstrom": [[9.567, 5.524, 0.0], [-9.567, 5.524, 0.0], [0.0, 0.0, 49.518]], "sites_fractional": [["Ga", 0.9966, 0.5007, 0.5664], ["Ga", 0.1662, 0.8366, 0.565], ["Ga", 0.001, 0.0004, 0.5679], ["Ga", 0.1657, 0.3315, 0.567], ["Ga", 0.3372, 0.6716, 0.5607], ["Ga", 0.3326, 0.164, 0.5648], ["Ga", 0.4957, 0.4988, 0.5696], ["Ga", 0.6685, 0.8348, 0.5711], ["Ga", 0.4985, 0.9981, 0.5648], ["Ga", 0.6722, 0.3421, 0.5677], ["Ga", 0.8332, 0.6696, 0.5653], ["Ga", 0.8267, 0.1696, 0.5691], ["N", 0.1668, 0.6678, 0.5541], ["N", 0.3336, 0.9991, 0.5517], ["N", 0.1657, 0.1681, 0.5532], ["N", 0.3318, 0.5001, 0.5542], ["N", 0.506, 0.8316, 0.5524], ["N", 0.5003, 0.336, 0.5553], ["N", 0.6611, 0.6636, 0.5552], ["N", 0.8344, 0.0044, 0.556], ["N", 0.6652, 0.1727, 0.5536], ["N", 0.8349, 0.5032, 0.5519], ["N", 0.9986, 0.8357, 0.5526], ["N", 0.9997, 0.3341, 0.5552], ["Ga", 0.1652, 0.6667, 0.5138], ["Ga", 0.3338, 0.0001, 0.5134], ["Ga", 0.1656, 0.1661, 0.5143], ["Ga", 0.3336, 0.4984, 0.5141], ["Ga", 0.5031, 0.8345, 0.5135], ["Ga", 0.5011, 0.3344, 0.5151], ["Ga", 0.6652, 0.6665, 0.5155], ["Ga", 0.8334, 0.0007, 0.5159], ["Ga", 0.6672, 0.1685, 0.5146], ["Ga", 0.8329, 0.5001, 0.5137], ["Ga", 0.9993, 0.834, 0.514], ["Ga", 0.9992, 0.3325, 0.5152], ["N", 0.0, 0.5, 0.5012], ["N", 0.1667, 0.8333, 0.5012], ["N", 0.0, 0.0, 0.5012], ["N", 0.1667, 0.3333, 0.5012], ["N", 0.3333, 0.6667, 0.5012], ["N", 0.3333, 0.1667, 0.5012], ["N", 0.5, 0.5, 0.5012], ["N", 0.6667, 0.8333, 0.5012], ["N", 0.5, 0.0, 0.5012], ["N", 0.6667, 0.3333, 0.5012], ["N", 0.8333, 0.6667, 0.5012], ["N", 0.8333, 0.1667, 0.5012], ["Ga", 0.0, 0.5, 0.4617], ["Ga", 0.1667, 0.8333, 0.4617], ["Ga", 0.0, 0.0, 0.4617], ["Ga", 0.1667, 0.3333, 0.4617], ["Ga", 0.3333, 0.6667, 0.4617], ["Ga", 0.3333, 0.1667, 0.4617], ["Ga", 0.5, 0.5, 0.4617], ["Ga", 0.6667, 0.8333, 0.4617], ["Ga", 0.5, 0.0, 0.4617], ["Ga", 0.6667, 0.3333, 0.4617], ["Ga", 0.8333, 0.6667, 0.4617], ["Ga", 0.8333, 0.1667, 0.4617], ["N", 0.1667, 0.6667, 0.4488], ["N", 0.3333, 1.0, 0.4488], ["N", 0.1667, 0.1667, 0.4488], ["N", 0.3333, 0.5, 0.4488], ["N", 0.5, 0.8333, 0.4488], ["N", 0.5, 0.3333, 0.4488], ["N", 0.6667, 0.6667, 0.4488], ["N", 0.8333, 1.0, 0.4488], ["N", 0.6667, 0.1667, 0.4488], ["N", 0.8333, 0.5, 0.4488], ["N", 0.0, 0.8333, 0.4488], ["N", 1.0, 0.3333, 0.4488], ["Ga", 0.1667, 0.6667, 0.4093], ["Ga", 0.3333, 1.0, 0.4093], ["Ga", 0.1667, 0.1667, 0.4093], ["Ga", 0.3333, 0.5, 0.4093], ["Ga", 0.5, 0.8333, 0.4093], ["Ga", 0.5, 0.3333, 0.4093], ["Ga", 0.6667, 0.6667, 0.4093], ["Ga", 0.8333, 1.0, 0.4093], ["Ga", 0.6667, 0.1667, 0.4093], ["Ga", 0.8333, 0.5, 0.4093], ["Ga", 0.0, 0.8333, 0.4093], ["Ga", 1.0, 0.3333, 0.4093], ["N", 0.0, 0.5, 0.3963], ["N", 0.1667, 0.8333, 0.3963], ["N", 0.0, 0.0, 0.3963], ["N", 0.1667, 0.3333, 0.3963], ["N", 0.3333, 0.6667, 0.3963], ["N", 0.3333, 0.1667, 0.3963], ["N", 0.5, 0.5, 0.3963], ["N", 0.6667, 0.8333, 0.3963], ["N", 0.5, 0.0, 0.3963], ["N", 0.6667, 0.3333, 0.3963], ["N", 0.8333, 0.6667, 0.3963], ["N", 0.8333, 0.1667, 0.3963], ["Ga", 0.0, 0.5, 0.3568], ["Ga", 0.1667, 0.8333, 0.3568], ["Ga", 0.0, 0.0, 0.3568], ["Ga", 0.1667, 0.3333, 0.3568], ["Ga", 0.3333, 0.6667, 0.3568], ["Ga", 0.3333, 0.1667, 0.3568], ["Ga", 0.5, 0.5, 0.3568], ["Ga", 0.6667, 0.8333, 0.3568], ["Ga", 0.5, 0.0, 0.3568], ["Ga", 0.6667, 0.3333, 0.3568], ["Ga", 0.8333, 0.6667, 0.3568], ["Ga", 0.8333, 0.1667, 0.3568], ["N", 0.1667, 0.6667, 0.3439], ["N", 0.3333, 1.0, 0.3439], ["N", 0.1667, 0.1667, 0.3439], ["N", 0.3333, 0.5, 0.3439], ["N", 0.5, 0.8333, 0.3439], ["N", 0.5, 0.3333, 0.3439], ["N", 0.6667, 0.6667, 0.3439], ["N", 0.8333, 1.0, 0.3439], ["N", 0.6667, 0.1667, 0.3439], ["N", 0.8333, 0.5, 0.3439], ["N", 0.0, 0.8333, 0.3439], ["N", 1.0, 0.3333, 0.3439], ["H", 0.3333, 1.0, 0.3233], ["H", 0.1667, 0.1667, 0.3233], ["H", 0.3333, 0.5, 0.3233], ["H", 0.5, 0.8333, 0.3233], ["H", 0.6667, 0.6667, 0.3233], ["H", 0.6667, 0.1667, 0.3233], ["H", 0.8333, 0.5, 0.3233], ["H", 0.0, 0.8333, 0.3233], ["H", 1.0, 0.3333, 0.3233], ["Ga", 0.0053, 0.502, 0.9989], ["Ga", 0.1672, 0.8313, 0.9986], ["Ga", 0.9981, 0.9954, 0.0028], ["Ga", 0.1684, 0.3406, 0.9976], ["Ga", 0.3397, 0.6658, 0.0013], ["Ga", 0.3269, 0.1636, 0.9978], ["Ga", 0.4987, 0.4963, 0.0009], ["Ga", 0.6679, 0.8281, 0.0015], ["Ga", 0.5151, 0.0015, 0.9985], ["Ga", 0.669, 0.3368, 0.0011], ["Ga", 0.8333, 0.6636, 0.0009], ["Ga", 0.845, 0.1694, 0.0021], ["N", 0.1719, 0.6691, 0.0122], ["N", 0.3402, 0.9991, 0.0092], ["N", 0.1636, 0.1645, 0.0129], ["N", 0.3368, 0.4997, 0.0138], ["N", 0.5045, 0.8353, 0.0131], ["N", 0.4951, 0.3258, 0.0128], ["N", 0.6676, 0.6644, 0.014], ["N", 0.8311, 0.9967, 0.0142], ["N", 0.6741, 0.1703, 0.0117], ["N", 0.8376, 0.5002, 0.0138], ["N", 0.0021, 0.8298, 0.0128], ["N", 0.004, 0.3393, 0.0139], ["Ga", 0.1668, 0.6666, 0.052], ["Ga", 0.3344, 0.0003, 0.0511], ["Ga", 0.1671, 0.1677, 0.052], ["Ga", 0.3334, 0.4992, 0.0526], ["Ga", 0.5004, 0.8337, 0.0526], ["Ga", 0.4985, 0.332, 0.0522], ["Ga", 0.6666, 0.6662, 0.0529], ["Ga", 0.8328, 0.9994, 0.0533], ["Ga", 0.6676, 0.1674, 0.0522], ["Ga", 0.8345, 0.5002, 0.0526], ["Ga", 0.0001, 0.8323, 0.0526], ["Ga", 0.0018, 0.3353, 0.0527], ["N", 0.0, 0.5, 0.0654], ["N", 0.1667, 0.8333, 0.0654], ["N", 0.0, 0.0, 0.0654], ["N", 0.1667, 0.3333, 0.0654], ["N", 0.3333, 0.6667, 0.0654], ["N", 0.3333, 0.1667, 0.0654], ["N", 0.5, 0.5, 0.0654], ["N", 0.6667, 0.8333, 0.0654], ["N", 0.5, 0.0, 0.0654], ["N", 0.6667, 0.3333, 0.0654], ["N", 0.8333, 0.6667, 0.0654], ["N", 0.8333, 0.1667, 0.0654], ["Ga", 0.0, 0.5, 0.1049], ["Ga", 0.1667, 0.8333, 0.1049], ["Ga", 0.0, 0.0, 0.1049], ["Ga", 0.1667, 0.3333, 0.1049], ["Ga", 0.3333, 0.6667, 0.1049], ["Ga", 0.3333, 0.1667, 0.1049], ["Ga", 0.5, 0.5, 0.1049], ["Ga", 0.6667, 0.8333, 0.1049], ["Ga", 0.5, 0.0, 0.1049], ["Ga", 0.6667, 0.3333, 0.1049], ["Ga", 0.8333, 0.6667, 0.1049], ["Ga", 0.8333, 0.1667, 0.1049], ["N", 0.1667, 0.6667, 0.1178], ["N", 0.3333, 1.0, 0.1178], ["N", 0.1667, 0.1667, 0.1178], ["N", 0.3333, 0.5, 0.1178], ["N", 0.5, 0.8333, 0.1178], ["N", 0.5, 0.3333, 0.1178], ["N", 0.6667, 0.6667, 0.1178], ["N", 0.8333, 1.0, 0.1178], ["N", 0.6667, 0.1667, 0.1178], ["N", 0.8333, 0.5, 0.1178], ["N", 0.0, 0.8333, 0.1178], ["N", 1.0, 0.3333, 0.1178], ["Ga", 0.1667, 0.6667, 0.1573], ["Ga", 0.3333, 1.0, 0.1573], ["Ga", 0.1667, 0.1667, 0.1573], ["Ga", 0.3333, 0.5, 0.1573], ["Ga", 0.5, 0.8333, 0.1573], ["Ga", 0.5, 0.3333, 0.1573], ["Ga", 0.6667, 0.6667, 0.1573], ["Ga", 0.8333, 1.0, 0.1573], ["Ga", 0.6667, 0.1667, 0.1573], ["Ga", 0.8333, 0.5, 0.1573], ["Ga", 0.0, 0.8333, 0.1573], ["Ga", 1.0, 0.3333, 0.1573], ["N", 0.0, 0.5, 0.1703], ["N", 0.1667, 0.8333, 0.1703], ["N", 0.0, 0.0, 0.1703], ["N", 0.1667, 0.3333, 0.1703], ["N", 0.3333, 0.6667, 0.1703], ["N", 0.3333, 0.1667, 0.1703], ["N", 0.5, 0.5, 0.1703], ["N", 0.6667, 0.8333, 0.1703], ["N", 0.5, 0.0, 0.1703], ["N", 0.6667, 0.3333, 0.1703], ["N", 0.8333, 0.6667, 0.1703], ["N", 0.8333, 0.1667, 0.1703], ["Ga", 0.0, 0.5, 0.2098], ["Ga", 0.1667, 0.8333, 0.2098], ["Ga", 0.0, 0.0, 0.2098], ["Ga", 0.1667, 0.3333, 0.2098], ["Ga", 0.3333, 0.6667, 0.2098], ["Ga", 0.3333, 0.1667, 0.2098], ["Ga", 0.5, 0.5, 0.2098], ["Ga", 0.6667, 0.8333, 0.2098], ["Ga", 0.5, 0.0, 0.2098], ["Ga", 0.6667, 0.3333, 0.2098], ["Ga", 0.8333, 0.6667, 0.2098], ["Ga", 0.8333, 0.1667, 0.2098], ["N", 0.1667, 0.6667, 0.2227], ["N", 0.3333, 1.0, 0.2227], ["N", 0.1667, 0.1667, 0.2227], ["N", 0.3333, 0.5, 0.2227], ["N", 0.5, 0.8333, 0.2227], ["N", 0.5, 0.3333, 0.2227], ["N", 0.6667, 0.6667, 0.2227], ["N", 0.8333, 1.0, 0.2227], ["N", 0.6667, 0.1667, 0.2227], ["N", 0.8333, 0.5, 0.2227], ["N", 0.0, 0.8333, 0.2227], ["N", 1.0, 0.3333, 0.2227], ["H", 0.3333, 1.0, 0.2433], ["H", 0.1667, 0.1667, 0.2433], ["H", 0.3333, 0.5, 0.2433], ["H", 0.5, 0.8333, 0.2433], ["H", 0.6667, 0.6667, 0.2433], ["H", 0.6667, 0.1667, 0.2433], ["H", 0.8333, 0.5, 0.2433], ["H", 0.0, 0.8333, 0.2433], ["H", 1.0, 0.3333, 0.2433], ["P", 0.9588, 0.0857, 0.9506], ["O", 0.34, 0.6611, 0.6822], ["O", 0.2899, 0.999, 0.8232], ["O", 0.1974, 0.6499, 0.935], ["O", 0.5725, 0.106, 0.78], ["P", 0.8462, 0.8398, 0.8849], ["O", 0.8197, 0.0316, 0.9336], ["P", 0.3442, 0.147, 0.8202], ["O", 0.9747, 0.5142, 0.603], ["O", 0.2015, 0.9989, 0.6428], ["P", 0.2326, 0.518, 0.6688], ["P", 0.627, 0.2087, 0.806], ["O", 0.1001, 0.5231, 0.666], ["O", 0.2229, 0.4633, 0.7423], ["O", 0.5045, 0.9564, 0.5988], ["O", 0.6687, 0.3704, 0.9646], ["P", 0.6467, 0.6814, 0.7087], ["O", 0.1805, 0.3311, 0.6046], ["O", 0.8901, 0.8175, 0.8557], ["O", 0.3684, 0.1577, 0.6831], ["O", 0.7455, 0.3496, 0.796], ["O", 0.5432, 0.4412, 0.8838], ["O", 0.8588, 0.6638, 0.6015], ["O", 0.6579, 0.492, 0.9242], ["O", 0.7162, 0.8271, 0.7212], ["O", 0.634, 0.3902, 0.7115], ["O", 0.7411, 0.5607, 0.8569], ["P", 0.8504, 0.5314, 0.6136], ["P", 0.2617, 0.562, 0.9482], ["P", 0.6696, 0.5031, 0.9544], ["O", 0.6035, 0.6636, 0.6802], ["O", 0.7172, 0.8621, 0.8809], ["O", 0.3367, 0.2287, 0.8462], ["Al", 0.7011, 0.9683, 0.7112], ["O", 0.7735, 0.6497, 0.7121], ["O", 0.6324, 0.0111, 0.7396], ["Al", 0.3703, 0.4457, 0.7365], ["O", 0.1291, 0.8008, 0.9608], ["O", 0.8902, 0.5153, 0.7001], ["P", 0.5567, 0.7898, 0.8914], ["O", 0.5775, 0.8789, 0.9201], ["Al", 0.9192, 0.4708, 0.6676], ["O", 0.5456, 0.8964, 0.6923], ["P", 0.6627, 0.9343, 0.946], ["O", 0.8668, 0.5542, 0.6438], ["Al", 0.3999, 0.4571, 0.9007], ["O", 0.5197, 0.6464, 0.9013], ["O", 0.803, 0.4672, 0.8938], ["O", 0.2734, 0.3272, 0.9682], ["P", 0.179, 0.997, 0.6127], ["O", 0.2603, 0.1854, 0.798], ["P", 0.9675, 0.5627, 0.8921], ["O", 0.5395, 0.5055, 0.9645], ["P", 0.244, 0.3058, 0.8478], ["O", 0.8206, 0.5269, 0.7475], ["O", 0.9908, 0.1735, 0.6496], ["P", 0.2588, 0.2291, 0.9453], ["O", 0.7104, 0.4037, 0.6038], ["O", 0.2278, 0.4012, 0.6852], ["O", 0.3472, 0.2955, 0.9209], ["O", 0.1747, 0.8642, 0.6014], ["Al", 0.8454, 0.4079, 0.7663], ["O", 0.9527, 0.1908, 0.9698], ["O", 0.4992, 0.242, 0.8099], ["O", 0.531, 0.5854, 0.7288], ["P", 0.3073, 0.3974, 0.6239], ["P", 0.0711, 0.6636, 0.9456], ["O", 0.7793, 0.6895, 0.8985], ["Al", 0.3697, 0.0489, 0.6569], ["O", 0.0967, 0.1648, 0.9339], ["O", 0.7941, 0.1944, 0.6045], ["O", 0.7471, 0.2639, 0.7454], ["O", 0.9927, 0.2281, 0.7408], ["O", 0.0853, 0.0933, 0.6848], ["P", 0.9456, 0.0611, 0.6722], ["O", 0.4685, 0.8154, 0.8737], ["O", 0.2892, 0.517, 0.6393], ["P", 0.0825, 0.3575, 0.7552], ["O", 0.9733, 0.5389, 0.9625], ["P", 0.696, 0.527, 0.8901], ["O", 0.994, 0.6681, 0.8684], ["O", 0.7067, 0.0315, 0.6425], ["O", 0.3058, 0.1305, 0.6008], ["O", 0.2926, 0.4949, 0.9254], ["P", 0.7781, 0.5141, 0.7178], ["Al", 0.4659, 0.2424, 0.7118], ["O", 0.8532, 0.0793, 0.6934], ["O", 0.0444, 0.9978, 0.6043], ["O", 0.4413, 0.4726, 0.6069], ["O", 0.4897, 0.1321, 0.7345], ["O", 0.3079, 0.3032, 0.6458], ["Al", 0.6073, 0.0797, 0.6217], ["O", 0.8299, 0.3037, 0.6587], ["Al", 0.2564, 0.2439, 0.682], ["O", 0.647, 0.1438, 0.8296], ["O", 0.8001, 0.6383, 0.9639], ["O", 0.1545, 0.4676, 0.9692], ["O", 0.9237, 0.6736, 0.8187], ["O", 0.0417, 0.4863, 0.8924], ["P", 0.6111, 0.1288, 0.7487], ["O", 0.3538, 0.8802, 0.6643], ["O", 0.6726, 0.8271, 0.9634], ["O", 0.0953, 0.2103, 0.8447], ["P", 0.4439, 0.815, 0.67], ["O", 0.9633, 0.9684, 0.9654], ["O", 0.9595, 0.9438, 0.9011], ["P", 0.277, 0.3337, 0.7924], ["O", 0.0159, 0.4388, 0.7674], ["O", 0.7026, 0.8236, 0.6057], ["Al", 0.8562, 0.1984, 0.6384], ["O", 0.3865, 0.6743, 0.9644], ["O", 0.8546, 0.9153, 0.6593], ["Al", 0.6969, 0.8677, 0.6389], ["O", 0.3901, 0.41, 0.772], ["O", 0.5179, 0.141, 0.639], ["O", 0.5095, 0.7862, 0.646], ["O", 0.3457, 0.3035, 0.7168], ["O", 0.0007, 0.6667, 0.9184], ["O", 0.2981, 0.4053, 0.8714], ["O", 0.3129, 0.407, 0.8208], ["P", 0.8871, 0.6759, 0.8465], ["O", 0.6137, 0.0184, 0.9625], ["O", 0.135, 0.3123, 0.7839], ["O", 0.2825, 0.1188, 0.9595]]}, "definitions": "The barrier for holes is the channel's valence edge less the insulator's, and that for electrons is the insulator's conduction edge less the channel's. By our own rule, the glass's valence edge passes over one filled level for every 20 anions, which in oxides usually puts it 0.2 to 0.7 eV under the highest, and with nitrogen can put it further. Its conduction edge passes over up to as many empty levels that are spread over fewer than ten atoms.", "run_times": ["r²SCAN and HSE06 on the channel's crystal (4 atoms): 11 s on 16 vCPUs (Intel Xeon).", "melt, quench and vibrations of the glass with PET-MAD, 6 runs (115 atoms): 2,138 to 3,183 s each on 4 vCPUs (AMD EPYC).", "r²SCAN relaxation of the glass in the DFT code, 6 runs (115 atoms): 130 to 1,609 s each on 16 vCPUs (AMD EPYC, Intel Xeon).", "levels of the glass in the DFT code, once with HSE06 and twice with dielectric-dependent PBE0, 6 runs (115 atoms): 221 to 770 s each on 16 vCPUs (AMD EPYC, Intel Xeon).", "melt and quench of the insulator on the channel with PET-MAD, 10 runs (292 atoms): 754 to 2,223 s each on 16 vCPUs (AMD EPYC, Intel Xeon).", "r²SCAN relaxation of the stack in the DFT code, 10 runs (382 atoms): 511 to 1,239 s each on 16 vCPUs (AMD EPYC, Intel Xeon)."]}